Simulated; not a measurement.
{"formula": "KBeInF4", "space_group": "P2_1/m", "property": "Bader charges", "method": {"name": "r²SCAN+rVV10, with Bader's analysis of the density", "program": "our DFT code", "known_error": "In our tests on over 100 crystals, our DFT code's and VASP's mean charges of an element differed by 0.01 e in the median, and by about 0.3 e at most, in perchlorates, where our DFT code's match a calculation with all the electrons."}, "notes": ["A Bader charge is not an oxidation state: in a salt it's usually smaller, and in an alloy it also counts how the atoms share the space.", "Our own script averages the atoms' charges, and gives any maximum of the density on a bond between two like atoms of a non-metal or metalloid to those atoms.", "The remaining notes are on the crystal's structure and ground state.", "The gap of a halide in r²SCAN+rVV10 is typically 25 to 35% too narrow, by our tests."], "caution": "The crystal's structure or ground state is in some doubt; see the notes after the results.", "values": {"mean_charges_e": {"K": 0.9, "Be": 1.78, "In": 0.87, "F": -0.89}, "mean_basin_volumes_Å3": {"K": 19.1, "Be": 1.3, "In": 25.1, "F": 15.2}}, "structure": {"cell": {"a": 4.698, "b": 5.53, "c": 8.247, "beta": 97.66}, "sites": [["K", "2e", 0.1567, 0.25, 0.1084], ["Be", "2e", 0.4628, 0.25, 0.78], ["In", "2e", 0.8364, 0.25, 0.5058], ["F", "2e", 0.1368, 0.25, 0.7855], ["F", "2e", 0.6289, 0.25, 0.952], ["F", "4f", 0.4458, 0.5304, 0.3244]], "relaxed_in": "r²SCAN+rVV10", "starting_structure": "a calculated one from the Alexandria database"}, "ground_state": {"method": "r²SCAN+rVV10", "program": "our DFT code", "energy_above_hull_meV_per_atom": 49, "magnetic_order": "none"}, "notes_on_the_results": {"notes": ["The remaining notes are on the crystal's structure and ground state.", "The crystal's relaxation moved far from the starting structure.", "The crystal's strongest bonds, judged by their lengths, formed layers before its relaxation, and now form a three-dimensional network."]}, "run_times": {"this_property": ["Our DFT code, r²SCAN+rVV10 single point with Bader charges (14 atoms, 200 k-points): 12 s on 16 vCPUs (Intel Xeon)."]}}